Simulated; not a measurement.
{"formula": "CaSO4", "space_group": "I4_1/a", "property": "refractive index and optical absorption", "method": {"name": "r²SCAN by independent particles, moved to HSE06's gap, without excitons, local fields, phonons or spin–orbit coupling", "program": "dft", "known_error": "In our tests on 54 crystals with direct gaps over 1.2 eV, it missed the refractive index measured below the gap by 3% on average, while Abbe numbers were about a quarter too high, and absorption near the edge was often only half the measured."}, "notes": ["The onsets share the error of HSE06's gap. In our tests on 19 crystals other than halides to which it gave over 6 eV, HSE06 missed the measured gap, mostly an edge of absorption, by 0.65 eV on average, and was usually too narrow.", "Coordinates of k are in the reciprocal axes of the conventional cell.", "The remaining notes are on the crystal's structure and ground state.", "The gap in r²SCAN is typically 20 to 30% too narrow, by our tests."], "values": {"refractive_index_at_long_wavelengths": 1.67, "electronic_permittivity": 2.8, "refractive_index_at_589_nm": 1.69, "refractive_index_at_589_nm_by_polarisation": {"across c": 1.69, "along c": 1.67}, "birefringence_at_long_wavelengths": 0.016, "birefringence_at_589_nm": 0.016, "abbe_number": 83, "onset_of_direct_absorption_at_1_per_μm_eV": 8.55, "onset_above_band_gap_eV": 0.29, "onset_of_direct_absorption_at_10_per_μm_eV": 8.73, "direct_absorption_at_589_nm_per_μm": 0, "efficiency_of_an_ideal_solar_cell_0.5_μm_thick_by_direct_absorption_percent": 0.0}, "measured": ["Measured on CaSO4 (anhydrite, Cmcm): electronic permittivity 2.5 (polycrystal, optical frequencies).", "Measured on CaSO4 (anhydrite, Cmcm): electronic permittivity 2.5 (polycrystal, at optical frequencies).", "Measured on CaSO4 (anhydrite, Cmcm): refractive index 1.575 (at 589 nm, single listed index).", "Measured on CaSO4 (P6222): refractive index 1.505 (at 589 nm, in the basal plane, uniaxial form).", "Measured on CaSO4 (P6222): refractive index 1.548 (at 589 nm, along c, uniaxial form).", "Measured on CaSO4 (phase not stated): refractive index 1.57 (single crystal, visible light, dry salt).", "Measured on CaSO4 (γ (soluble anhydrite), P6222): refractive index 1.501 (at 589 nm, in the basal plane).", "Measured on CaSO4 (γ, P6222): refractive index 1.548 (at 589 nm, along c).", "Measured on CaSO4 (Cmcm): refractive index 1.57 (anhydrous).", "Measured on CaSO4 (γ (soluble anhydrite), hexagonal, P6222): refractive index 1.548 (at 589 nm, along c, may retain under 0.05 H2O).", "Measured on CaSO4 (anhydrite, Cmcm): size of the birefringence 0.044 (single crystal, average value for the natural mineral).", "Measured on CaSO4 (anhydrite, Cmcm): size of the birefringence 0.043 (single crystal, at 589 nm).", "Measured on CaSO4 (anhydrite, Cmcm): size of the birefringence 0.044 (at 589 nm, gamma minus alpha)."], "structure": {"origin_choice": 2, "cell": {"a": 4.856, "c": 11.601}, "sites": [["Ca", "4a", 0, 0.25, 0.125], ["S", "4b", 0, 0.25, 0.625], ["O", "16f", 0.1071, 0.0197, 0.6958]], "relaxed_in": "r²SCAN", "starting_structure": "a calculated one from the Open Quantum Materials Database"}, "ground_state": {"method": "r²SCAN", "program": "dft", "energy_above_hull_meV_per_atom": 51, "magnetic_order": "none"}, "notes_on_the_results": {"notes": ["Every transition is moved up by 1.44 eV, which makes the least direct gap 8.33 eV, as in HSE06. The band gap in HSE06 is 8.25 eV, and without phonons nothing is absorbed between the two.", "The transition across r²SCAN's least direct gap, at a point near k = (0.17, 0.43, 0), is weak: its Kane energy 2|p|²/m is 0.06 eV, as a mean over polarisations (0.00 across c and 0.17 along c). The first transition at that point whose mean Kane energy is 1 eV or more lies 1.65 eV higher.", "Some polarisation reaches 1 per μm at 8.38 eV, and at 8.57 eV all of them do, a spread of 0.19 eV. By axis, it is first reached at 8.57 eV across c and 8.38 eV along c.", "Up to 15 eV, the mean ε₂, smoothed by 0.1 eV, has peaks of 3.0 at 10.7 eV and 4.7 at 12.0 eV.", "The remaining notes are on the crystal's structure and ground state.", "The crystal lies 51 meV per atom above another structure of this formula, a measured one (COD 9017811) in space group Cmcm."]}, "run_times": {"this_property": ["HSE06 single point with band energies (12 atoms, 4×4×4 k-mesh, bands at 3 k-points): 20 s on 16 vCPUs (Intel Xeon).", "r²SCAN single point with independent-particle optics (12 atoms, 128 k-points, 87 bands, k·p interpolation between the k-points): 47 s on 4 vCPUs (Intel Xeon).", "r²SCAN single point with independent-particle optics (12 atoms, 128 k-points, 1 k-point for the optics, 35 empty bands): 14 s on 4 vCPUs (Intel Xeon).", "Together these used 9.4 vCPU-minutes."]}}